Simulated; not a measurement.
{"formula": "SmBi2O4I", "space_group": "P4/mmm", "property": "refractive index and optical absorption", "method": {"name": "r²SCAN by independent particles, moved to HSE06's gap, without excitons, local fields, phonons or spin–orbit coupling", "program": "our DFT code"}, "notes": ["If p, d or f levels of Bi and I form a band edge, spin–orbit coupling mixes them, which can shrink the spread between polarisations. The 4f electrons of Sm are held in the core, so every transition from or to them is missing, and the real crystal can absorb light below these onsets.", "The onsets share the error of HSE06's gap. In our tests on 56 compounds of Tl, Pb or Bi, HSE06 without spin–orbit coupling missed the measured gap by 0.5 eV on average, and was usually too wide.", "The remaining notes are on the crystal's structure and ground state.", "Sm is calculated as trivalent, with its 4f electrons held in the core, so their moment and levels are left out. Its PAW file is pslibrary's, regenerated with an added f projector that was set by agreement with VASP.", "The gap in r²SCAN is typically 20 to 30% too narrow, by our tests.", "With spin–orbit coupling a gap in r²SCAN is usually too narrow, so it needn't be nearer the real one than the gap without.", "The ground state's values with spin–orbit coupling are our DFT code's without it, plus the changes that VASP finds in r²SCAN, since our DFT code can't add it with our PAW files that hold 4f electrons in the core."], "caution": "Some of these results are doubtful; see the notes after them.", "values": {"refractive_index_at_long_wavelengths": 2.42, "electronic_permittivity": 5.86, "refractive_index_at_589_nm": 2.58, "refractive_index_at_589_nm_by_polarisation": {"across c": 2.63, "along c": 2.47}, "birefringence_at_long_wavelengths": 0.118, "birefringence_at_589_nm": 0.156, "abbe_number": null, "onset_of_direct_absorption_at_1_per_μm_eV": 2.59, "onset_above_band_gap_eV": 0.5, "onset_of_direct_absorption_at_10_per_μm_eV": 3.48, "direct_absorption_at_589_nm_per_μm": 0, "efficiency_of_an_ideal_solar_cell_0.5_μm_thick_by_direct_absorption_percent": 8.1}, "structure": {"cell": {"a": 3.951, "c": 9.713}, "sites": [["Sm", "1a", 0, 0, 0], ["Bi", "2h", 0.5, 0.5, 0.2569], ["O", "4i", 0, 0.5, 0.1466], ["I", "1b", 0, 0, 0.5]], "relaxed_in": "r²SCAN", "starting_structure": "a measured one from the Crystallography Open Database"}, "ground_state": {"method": "r²SCAN", "program": "our DFT code", "energy_above_hull_meV_per_atom": 0, "magnetic_order_without_4f_moments": "none"}, "notes_on_the_results": {"notes": ["Every transition is moved up by 0.44 eV, which makes the least direct gap 2.57 eV, as in HSE06. The band gap in HSE06 is 2.09 eV, and without phonons nothing is absorbed between the two.", "The transition across r²SCAN's least direct gap, at Γ, is allowed: its Kane energy 2|p|²/m is 4.58 eV, as a mean over polarisations (6.9 across c and 0.00 along c). That is summed over the 2 transitions within about 0.03 eV of the lowest.", "Some polarisation reaches 1 per μm at 2.58 eV, and at 2.95 eV all of them do, a spread of 0.37 eV. By axis, it is first reached at 2.58 eV across c and 2.95 eV along c.", "Up to 10 eV, the mean ε₂, smoothed, has peaks of 11 at 6.2 eV and 5.3 at 8.0 eV.", "The mean index rises by 0.1922 from 656 to 486 nm, for an Abbe number of 8.2, which doesn't count, since the crystal absorbs at or near those wavelengths.", "Sunlight (AM1.5G) offers 12.6 mA/cm² above the band gap of 2.09 eV, of which a film 500 nm thick on a mirror, with no reflection at its front, absorbs 5.0 by direct transitions. With only the radiative loss of a perfect absorber with that gap, a film's efficiency would be 8.1%. With so indirect a gap a real film also absorbs with a phonon's help, as silicon does, and could be far more efficient.", "Spin–orbit coupling, which is left out, narrows the least direct gap by an estimated 0.58 eV, and may move the onsets by as much. The absorption at 589 nm could then be much stronger. A solar cell's efficiency could be far from this one.", "The remaining notes are on the crystal's structure and ground state.", "The ground state's band edges weren't searched for again with spin–orbit coupling, so its gap with that may be too wide."], "on_the_method": {"known_error": "We have no test with 4f electrons held in the core, and in our tests on 54 other crystals with direct gaps over 1.2 eV, it missed the refractive index measured below the gap by 3% on average."}}, "run_times": {"this_property": ["Our DFT code, HSE06 single point with band energies (8 atoms, 64 k-points, bands at 1 k-point): 23 s on 16 vCPUs (AMD EPYC).", "Our DFT code, r²SCAN single point with independent-particle optics, 2 runs (8 atoms, 100 k-points): 5 s (1 k-point for the optics, 19 empty bands) and 49 s (36 empty bands) on 4 vCPUs (AMD EPYC).", "Together these used 9.7 vCPU-minutes."]}}